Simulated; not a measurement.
{"formula": "BaLuCuFeO5", "space_group": "P4mm", "property": "surface energy and band edges", "of": {"face": "(1 0 1)", "terminations": ["half a plane of Ba, with O at 0.46 Å beneath it as cut", "half a plane of Ba, with CuO at 0.79 Å beneath it as cut"]}, "method": {"name": "r²SCAN+U (U = 2.5 eV on Fe) on a slab", "program": "dft"}, "notes": ["The cut leaves half of one plane on each side, and a face that ends in a whole plane can have very different values.", "The cut breaks 12.0 Ba–O (2.75 to 2.91 Å), 6.0 Lu–O (2.33 to 2.39 Å), 3.0 Cu–O (1.92 Å) and 3.0 Fe–O (1.99 Å) bonds per nm², besides 6.0 Ba–O (3.43 Å) contacts, for the two new faces together.", "The slab's two sides differ, so its energy and stress are their means, and any pair of numbers is in the order of the terminations.", "With a U, the d or f electrons at a face may have several states, and no other was sought.", "The slab is bare and stoichiometric. A learned potential (PET-OMat) chose its cut.", "The remaining notes are on the crystal's structure and ground state.", "r²SCAN binds monovalent Cu in oxides too weakly against divalent Cu and the metal, by about 0.1 eV for each Cu atom in our test against measurement. So it makes Cu₂O unstable against CuO and Cu, though the real one is stable.", "r²SCAN+U can choose the wrong magnetic order, or give one to a crystal that really has none."], "caution": "Some of these results are doubtful; see the notes after them.", "values": {"mean_surface_energy_J_per_m2": null, "ionisation_energy_eV": null, "electron_affinity_eV": null}, "structure": {"cell": {"a": 3.834, "c": 7.784}, "sites": [["Ba", "1a", 0, 0, 0], ["Lu", "1a", 0, 0, 0.4647], ["Cu", "1b", 0.5, 0.5, 0.26], ["Fe", "1b", 0.5, 0.5, 0.7043], ["O", "1b", 0.5, 0.5, 0.9424], ["O", "2c", 0.5, 0, 0.2809], ["O", "2c", 0.5, 0, 0.6346]], "relaxed_in": "r²SCAN+U (U = 2.5 eV on Fe)", "starting_structure": "a calculated one from the Materials Project", "slab": {"atoms": 108, "thickness_A": 20.6, "surface_cell": {"a": 7.67, "b": 8.68, "gamma": 90.0}}}, "ground_state": {"method": "r²SCAN+U", "program": "dft", "energy_above_hull_meV_per_atom": 2, "magnetic_order": "antiferromagnetic"}, "notes_on_the_results": {"notes": ["Those differ slightly, which adds to the error of any difference between the runs, and can by itself fail a check.", "As cut, the slab has an electric field inside, from a polar cut or from charge that passes between its sides, and it wasn't relaxed. Another termination of this face needn't have one. Such a field tilts a slab's levels, and makes its energy depend on its thickness. So its figures are unreliable, and none is given as a value.", "The remaining notes are on the crystal's structure and ground state.", "The crystal has moments on Cu, which has no U, and in our tests on such compounds the gap in r²SCAN+U was typically a third of HSE06's."], "on_the_method": {"known_error": "None applies, since it gives no value."}}, "run_times": {"this_property": ["The learned potential PET-OMat, first guess at the structure, which DFT may not use (18 atoms): 13 s on 4 vCPUs (AMD EPYC).", "The learned potential PET-OMat, screening and relaxations of candidate slabs, 8 runs: from 9 s (at most 96 atoms) to 4.1 min (at most 96 atoms, 9 faces) on 16 vCPUs, summing to 15 min.", "r²SCAN+U single point, 21 runs (spin-polarised): from 38 s (18 atoms, 192 k-points) to 22 min (90 atoms, 32 k-points, cell with vacuum) on 16 vCPUs, summing to 2.5 h.", "r²SCAN+U single point, 7 runs (spin-polarised, cell with vacuum): from 7.2 min (144 atoms, 32 k-points) to 65 min (162 atoms, 32 k-points) on 32 vCPUs, summing to 2.7 h.", "r²SCAN+U single point, 3 runs (18 atoms, spin-polarised): from 1.9 min (144 k-points) to 3.2 min (160 k-points) on 4 vCPUs (Intel Xeon), summing to 7.4 min.", "r²SCAN+U single point (90 atoms, 16 k-points, spin-polarised, cell with vacuum): 46 min on 16 vCPUs (Intel Xeon).", "r²SCAN+U single point (90 atoms, 64 k-points, spin-polarised, cell with vacuum): 2.3 h on 32 vCPUs (Intel Xeon).", "r²SCAN+U relaxation in a fixed cell, 2 runs (90 atoms, spin-polarised, cell with vacuum): 12 min (15 k-points, 6 steps) and 14 min (6 k-points, 7 steps) on 16 vCPUs (Intel Xeon).", "r²SCAN+U relaxation in a fixed cell (144 atoms, 15 k-points, spin-polarised, cell with vacuum, 7 steps): 21 min on 32 vCPUs (Intel Xeon).", "HSE06 single point with band energies (18 atoms, 32 k-points, bands at 2 k-points, spin-polarised): 55 s on 16 vCPUs (Intel Xeon).", "r²SCAN+U single point with band energies, 2 runs (18 atoms, bands at 1 k-point, spin-polarised): 9 s (32 k-points) and 19 s (147 k-points) on 4 vCPUs (AMD EPYC).", "HSE06 single point (90 atoms, 6 k-points, spin-polarised, cell with vacuum): 13 min on 32 vCPUs (Intel Xeon).", "Together these used 243 vCPU-hours.", "These runs were for 9 cuts of its faces together."]}}